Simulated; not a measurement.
{"formula": "Cs2CaSnF6", "space_group": "Fm-3m", "property": "spin–orbit splittings at the band edges", "method": {"name": "r²SCAN with spin–orbit coupling", "program": "dft", "known_error": "In our tests on 11 semiconductors with no atom heavier than tellurium, r²SCAN's split-off energies were typically 5% under the measured ones (in Carrier and Wei, arXiv:cond-mat/0403409), while its gaps are usually too narrow, and its spin splittings have had only one test against measurement (Sakano et al., arXiv:1205.3005)."}, "notes": ["The bands, and so the gap, were made self-consistent with spin–orbit coupling, with no atom moved.", "The crystal has an inversion, which with time reversal keeps every level twofold, so no band's spins are split.", "Coordinates of k are in the reciprocal axes of the conventional cell.", "The remaining notes are on the crystal's structure and ground state.", "The gap of a halide in r²SCAN is typically 25 to 35% too narrow, by our tests."], "values": {"r²SCAN_gap_without_the_coupling_eV": 4.56, "r²SCAN_gap_with_the_coupling_eV": 4.48, "valence_top_at": "L", "conduction_bottom_at": "near k = (0.37, 0, 0)", "valence_spin_splitting_meV": 0, "valence_spin_splitting_coefficient_α_eV_Å": 0, "conduction_spin_splitting_meV": 0, "conduction_spin_splitting_coefficient_α_eV_Å": 0}, "structure": {"cell": {"a": 9.258}, "sites": [["Cs", "8c", 0.25, 0.25, 0.25], ["Ca", "4a", 0, 0, 0], ["Sn", "4b", 0.5, 0.5, 0.5], ["F", "24e", 0.2428, 0, 0]], "relaxed_in": "r²SCAN", "starting_structure": "a calculated one from the Open Quantum Materials Database"}, "ground_state": {"method": "r²SCAN", "program": "dft", "energy_above_hull_meV_per_atom": 74, "magnetic_order": "none"}, "notes_on_the_results": {"notes": ["Without the coupling, neither edge is a threefold level that lies clear of the other bands, so no split-off energy is given."]}, "run_times": {"this_property": ["r²SCAN+SOC single point with band energies (10 atoms, 4×4×4 k-mesh, with a search for the band edges over many further k-points): 10 s on 16 vCPUs (Intel Xeon)."]}}